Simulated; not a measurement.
{"formula": "YAu3", "space_group": "Pmmn", "property": "relaxed structure and formation energy", "method": {"name": "r²SCAN", "program": "dft", "known_error": "On alloys and other crystals with few anions or none in our tests, it missed measured formation enthalpies by 0.05 eV per atom and volumes by 1.5% on average."}, "notes": ["A learned potential took the relaxation's first steps, and DFT finished it. No distortion of lower symmetry was looked for, except any that an order of spins or orbitals brings, so the crystal may be unstable against one.", "The values with spin–orbit coupling rest on a further run, with no atom moved. All the others leave it out.", "The hull is built from a list of measured and predicted phases of these elements, in the same method. Most of those were relaxed by a learned potential and then loosely by DFT, which in a few left the potential's cell as it was.", "In our tests the cohesive energies of 22 transition metals missed by 0.4 eV per atom on average, and a compound carries its elements' errors in proportion.", "The states at the Fermi level are averaged over about 0.1 eV.", "A label such as Au1 counts that element's sites, in the structure's order.", "The formation energy is relative to hcp Y (ferromagnetic in r²SCAN, unlike the real metal; the moments lower it by about 40 meV per atom) and fcc Au."], "caution": "Some of these results are doubtful; see the notes after them.", "values": {"formation_energy_eV_per_atom": -0.759, "energy_above_hull_meV_per_atom": 0, "cohesive_energy_eV_per_atom": 4.36, "band_gap_eV": 0.0, "states_at_fermi_level_per_eV_per_atom": 0.32, "unenhanced_sommerfeld_coefficient_mJ_per_K2_per_mol_of_atoms": 0.75, "density_g_per_cm3": 14.24, "volume_Å3_per_atom": 19.82, "magnetic_order": "none", "formation_energy_with_spin_orbit_eV_per_atom": -0.76, "band_gap_with_spin_orbit_eV": 0.0, "states_at_fermi_level_with_spin_orbit_per_eV_per_atom": 0.32, "dimensions_of_bonding": 3, "is_polar": false, "nearest_neighbours_Å": {"Au–Au": 2.93, "Y–Au": 2.99}, "neighbours": {"Y": "12 Au at 2.99 to 3.08 Å [anticuboctahedron]", "Au1": "8 Au (2 at 2.93, 2 at 2.99 and 4 at 3.10 Å) and 4 Y (2 at 3.01 and 2 at 3.08 Å) [anticuboctahedron]", "Au2": "8 Au at 2.93 to 3.18 Å and 4 Y (1 at 2.99, 1 at 3.04 and 2 at 3.07 Å) [anticuboctahedron]"}, "lowest_mixture_of_other_formulas": [{"formula": "YAu4", "space_group": "I4/m", "share_of_atoms": 0.625, "formation_energy_eV_per_atom": -0.62, "structure_is_by_analogy": true}, {"formula": "YAu2", "space_group": "I4/mmm", "share_of_atoms": 0.375, "formation_energy_eV_per_atom": -0.919, "structure_is_from": "the Materials Project"}], "energy_above_that_mixture_meV_per_atom": -27}, "structure": {"origin_choice": 2, "cell": {"a": 5.027, "b": 6.168, "c": 5.114}, "sites": [["Y", "2a", 0.25, 0.25, 0.1551], ["Au", "2b", 0.25, 0.75, 0.1678], ["Au", "4e", 0.25, 0.5078, 0.6606]], "relaxed_in": "r²SCAN", "before_relaxation": {"source": "a calculated one from the Materials Project", "space_group": "Pmmn", "origin_choice": 2, "cell": {"a": 5, "b": 6.228, "c": 5.103}, "sites": [["Y", "2a", 0.25, 0.25, 0.1555], ["Au", "2b", 0.25, 0.75, 0.1691], ["Au", "4e", 0.25, 0.5077, 0.6614]]}}, "notes_on_the_results": {"notes": ["Learned potentials relaxed some other structures of this formula and put them higher, and DFT didn't calculate them, so one may still be lower. The nearest are in space groups Cmcm and Fm-3m, and are estimated to lie about 35 and 50 meV per atom higher.", "The relaxed crystal is itself among the listed phases, one from the Materials Project, and the Materials Project or the COD lists a sample in its space group.", "No lower state came from starting with parallel spins."]}, "run_times": {"relaxation_and_ground_state": ["r²SCAN single point, 5 runs (8 atoms): from 4 s (200 k-points, light settings) to 31 s (200 k-points, spin-polarised, light settings) on 4 vCPUs (AMD EPYC), summing to 74 s.", "r²SCAN relaxation (8 atoms, 240 k-points, 6 steps): 23 s on 16 vCPUs (AMD EPYC).", "r²SCAN single point with band energies (8 atoms, 300 k-points, bands at 255 k-points): 13 s on 16 vCPUs (AMD EPYC).", "r²SCAN single point with density of states (8 atoms, 108 k-points, 864-point k-mesh for the density of states): 12 s on 4 vCPUs (AMD EPYC).", "r²SCAN+SOC single point with density of states (8 atoms, 108 k-points, 864-point k-mesh for the density of states): 91 s on 16 vCPUs (Intel Xeon).", "Together these used 40 vCPU-minutes."]}}